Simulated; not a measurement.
{"formula": "La8AuGa2", "space_group": "C2/m", "property": "relaxed structure and formation energy", "method": {"name": "r²SCAN", "program": "dft", "known_error": "On alloys and other crystals with few anions or none in our tests, it missed measured formation enthalpies by 0.05 eV per atom and volumes by 1.5% on average. Its competing phases and elements may have used any of our builds. Put on one zero, their energies agreed within 0.13 meV per atom in nine of ten, but about one magnetic run in fifty ended in another state."}, "notes": ["The values with spin–orbit coupling rest on a further run, with no atom moved. All the others leave it out.", "The hull is built from a list of measured and predicted phases of these elements, in the same method. Most of those were relaxed by a learned potential and then loosely by DFT, which in a few left the potential's cell as it was.", "In our tests the cohesive energies of 22 transition metals missed by 0.4 eV per atom on average, and a compound carries its elements' errors in proportion.", "The states at the Fermi level are averaged over about 0.1 eV.", "A label such as La1 counts that element's sites, in the structure's order.", "The formation energy is relative to double hcp La, fcc Au and α-Ga.", "Our list of phases has no other structure of this formula, so none was compared."], "values": {"formation_energy_eV_per_atom": -0.414, "energy_above_hull_meV_per_atom": 35, "cohesive_energy_eV_per_atom": 4.1, "band_gap_eV": 0.0, "states_at_fermi_level_per_eV_per_atom": 0.86, "unenhanced_sommerfeld_coefficient_mJ_per_K2_per_mol_of_atoms": 2.03, "density_g_per_cm3": 6.99, "volume_Å3_per_atom": 31.29, "magnetic_order": "none", "formation_energy_with_spin_orbit_eV_per_atom": -0.419, "band_gap_with_spin_orbit_eV": 0.0, "states_at_fermi_level_with_spin_orbit_per_eV_per_atom": 0.87, "dimensions_of_bonding": 3, "is_polar": false, "nearest_neighbours_Å": {"La–Au": 3.1, "La–Ga": 3.18}, "neighbours": {"La1": "1 Au at 3.28 Å, 2 Ga at 3.44 Å and 10 La at 3.49 to 3.94 Å", "La2": "3 Ga (2 at 3.18 and 1 at 3.26 Å), 1 Au at 3.19 Å and 7 La at 3.44 to 3.94 Å", "La3": "4 Ga (1 at 3.19, 2 at 3.40 and 1 at 3.85 Å) and 8 La at 3.44 to 3.87 Å", "La4": "2 Au at 3.10 Å, 1 Ga at 3.26 Å and 8 La at 3.33 to 3.90 Å", "Au": "8 La (4 at 3.10, 2 at 3.19 and 2 at 3.28 Å) [cube]", "Ga": "10 La at 3.18 to 3.85 Å"}, "lowest_mixture_of_other_formulas": [{"formula": "La3Ga", "space_group": "P2_1/c", "share_of_atoms": 0.727, "formation_energy_eV_per_atom": -0.38, "structure_is_from": "our own calculations"}, {"formula": "La2Au", "space_group": "Pnma", "share_of_atoms": 0.273, "formation_energy_eV_per_atom": -0.632, "structure_is_from": "the Materials Project"}], "energy_above_that_mixture_meV_per_atom": 35}, "structure": {"cell": {"a": 19.522, "b": 5.223, "c": 6.954, "beta": 103.9}, "sites": [["La", "4i", 0.0921, 0, 0.4608], ["La", "4i", 0.1609, 0, 0.9724], ["La", "4i", 0.2901, 0, 0.7013], ["La", "4i", 0.4802, 0, 0.2199], ["Au", "2a", 0, 0, 0], ["Ga", "4i", 0.3182, 0, 0.2683]], "relaxed_in": "r²SCAN", "before_relaxation": {"source": "a calculated one from the Alexandria database", "space_group": "C2/m", "cell": {"a": 19.341, "b": 5.216, "c": 7.052, "beta": 104.45}, "sites": [["La", "4i", 0.0925, 0, 0.463], ["La", "4i", 0.1613, 0, 0.9721], ["La", "4i", 0.2921, 0, 0.6945], ["La", "4i", 0.4806, 0, 0.2254], ["Au", "2a", 0, 0, 0], ["Ga", "4i", 0.3177, 0, 0.2687]]}}, "notes_on_the_results": {"notes": ["DFT reaches this structure both by itself and after a learned potential has taken the relaxation's first steps. No distortion of lower symmetry was looked for, except any that an order of spins or orbitals brings, so the crystal may be unstable against one.", "No lower state came from starting with parallel or opposed spins. The first, coarse run had moments, which died in the relaxation."]}, "run_times": {"relaxation_and_ground_state": ["The learned potential PET-MAD, first guess at the structure, which DFT may not use (11 atoms): 14 s on 4 vCPUs (AMD EPYC).", "r²SCAN single point, 3 runs (11 atoms): from 22 s (120 k-points, light settings) to 63 s (30 k-points, spin-polarised) on 4 vCPUs (AMD EPYC), summing to 2.4 min.", "r²SCAN single point, 16 runs (11 atoms): from 16 s (280 k-points) to 28 s (120 k-points, spin-polarised, light settings) on 16 vCPUs (AMD EPYC), summing to 5.6 min.", "r²SCAN relaxation, 3 runs (11 atoms): from 15 s (48 k-points, 8 steps) to 1.7 min (120 k-points, spin-polarised, 12 steps) on 16 vCPUs (AMD EPYC), summing to 3.5 min.", "r²SCAN single point with band energies (11 atoms, 128 k-points, bands at 225 k-points): 28 s on 16 vCPUs (AMD EPYC).", "r²SCAN single point with density of states (11 atoms, 64 k-points, 512-point k-mesh for the density of states): 15 s on 16 vCPUs (AMD EPYC).", "r²SCAN+SOC single point with density of states (11 atoms, 64 k-points, 512-point k-mesh for the density of states): 96 s on 16 vCPUs (AMD EPYC).", "Together these used 3.2 vCPU-hours."]}}